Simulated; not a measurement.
{"formula": "Fe5Co3", "space_group": "C2", "property": "magnetic ground state among collinear orders", "method": {"name": "r²SCAN", "program": "dft", "known_error": "On metals of V to Ni other than oxides and halides in our tests, it told rightly whether a magnet has a net moment or is an antiferromagnet in 82 of 96, made strong magnets' net moments 14% too large on average, and gave moments to 13 of 22 that have no magnetic order. Its competing phases and elements may have used any of our builds. Put on one zero, their energies agreed within 0.13 meV per atom in nine of ten, but about one magnetic run in fifty ended in another state."}, "notes": ["The moments are spins alone, and a site's is that within a sphere whose radius is about 0.4 of its atom's shortest bond.", "A label such as Fe1 counts that element's sites, in the structure's order.", "Moments that are too large can reverse the polarisation's sign, as they do in iron.", "r²SCAN puts the magnetic metals Cr, Fe and Co too low in energy beside many of their compounds, so one that has been made can seem unstable, most of all where that element is among its competing phases.", "In our tests r²SCAN made most magnetic metals' net moments too large, a few by over half. A weak moment can be several times too large, and even a large one may not be real."], "caution": "Some of these results are doubtful; see the notes after them.", "values": {"magnetic_order": "ferromagnetic", "kind_of_order_is_decided_in_this_method": true, "net_moment_μB_per_formula_unit": 19.35, "magnetisation_T": 2.46, "site_moments_μB": {"Fe1": 2.8, "Fe2": 2.9, "Fe3": 2.89, "Fe4": 2.94, "Co1": 1.99, "Co2": 1.97}, "spin_polarisation_at_fermi_level_percent": -25, "list_of_orders": [{"order": "parallel spins", "energy_meV_per_magnetic_atom": 0}, {"order": "spins opposed in none of the Co2–Fe1 pairs at 2.43 Å, none of the Co2–Fe2 pairs at 2.44 Å, all of the Co1–Fe4 pairs at 2.45 Å, none of the Co2–Fe3 pairs at 2.45 Å and none of the Fe1–Fe3 pairs at 2.45 Å", "energy_meV_per_magnetic_atom": 196}, {"order": "spins opposed in all of the Co2–Fe1 pairs at 2.43 Å, none of the Co2–Fe2 pairs at 2.44 Å, none of the Co1–Fe4 pairs at 2.45 Å, none of the Co2–Fe3 pairs at 2.45 Å and all of the Fe1–Fe3 pairs at 2.45 Å", "energy_meV_per_magnetic_atom": 217}]}, "structure": {"cell": {"a": 4.911, "b": 8.052, "c": 4.91, "beta": 109.44}, "sites": [["Fe", "2a", 0, 0, 0], ["Fe", "2a", 0, 0.4906, 0], ["Fe", "2b", 0, 0.993, 0.5], ["Fe", "4c", 0.2508, 0.7468, 0.2514], ["Co", "2b", 0, 0.4948, 0.5], ["Co", "4c", 0.2478, 0.7445, 0.75]], "relaxed_in": "r²SCAN", "starting_structure": "a calculated one from the Alexandria database"}, "ground_state": {"method": "r²SCAN", "program": "dft", "energy_above_hull_meV_per_atom": 28}, "notes_on_the_results": {"notes": ["By their coarse meshes of k-points, the list's energies can be several meV off.", "The polarisation is averaged over about 0.1 eV, and is negative since it favours the minority spin.", "Another structure of this formula, one from the Materials Project in space group Im-3m, lies 28 meV per atom below the crystal.", "This is the lowest state found from 48 collinear starts. The list's distances and energies, per Fe or Co atom, are from rougher runs with fewer k-points, on the structure relaxed from parallel spins. The list leaves out further states, from +221 up."]}}